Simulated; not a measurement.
{"formula": "LaTiO3", "space_group": "R-3c", "property": "electric field gradients and quadrupole couplings", "method": {"name": "r²SCAN+U (U = 1.4 eV on Ti)", "program": "dft", "known_error": "In our tests on 74 crystals, none a known magnet or with a U, 83 quadrupole couplings lay typically 10% from the measured ones, but small ones can be far off, and in four salts with nearly degenerate d orbitals Fe's Mössbauer splittings were mostly 1.6 to 3 times too large."}, "notes": ["The gradients are for atoms at rest. Vzz is the tensor's principal value of largest size. A coupling is the size of eQVzz/h, for the isotope's tabulated quadrupole moment Q (Stone, IAEA, INDC(NDS)-0833, 2021).", "The gradients are those of the magnetic state, whose order, uneven filling of the orbitals or slight distortion can give a site a gradient or an asymmetry that the structure's symmetry forbids. Where it makes a site's atoms differ, the largest is given. An NQR line leaves out the hyperfine field of that order, which would split it.", "The remaining notes are on the crystal's structure and ground state.", "r²SCAN+U can choose the wrong magnetic order, or give one to a crystal that really has none.", "A U can give moments to a compound with one d electron that really has none, as it does the metal SrVO₃, and VO₂, whose ions really pair.", "With a U, an order of the d orbitals can distort a crystal far more than it really does."], "caution": "The crystal's structure or ground state is in some doubt; see the notes after the results.", "structure": {"cell": {"a": 5.744, "c": 13.131}, "sites": [["La", "6a", 0, 0, 0.25], ["Ti", "6b", 0, 0, 0], ["O", "18e", 0.4198, 0, 0.25]], "relaxed_in": "r²SCAN+U (U = 1.4 eV on Ti)", "starting_structure": "a calculated one from the Open Quantum Materials Database"}, "values": {"sites": {"La": {"Vzz_1e21_V_per_m2": 9.8, "asymmetry": 0.0, "Vzz_axis": "along c", "isotope": "139La", "quadrupole_coupling_size_MHz": 48.8, "highest_NQR_line_MHz": 10.5}, "Ti": {"Vzz_1e21_V_per_m2": -6.02, "asymmetry": 0.0, "isotope": "49Ti", "quadrupole_coupling_size_MHz": 35.9, "highest_NQR_line_MHz": 7.7}, "O": {"Vzz_1e21_V_per_m2": 1.24, "asymmetry": 0.12, "isotope": "17O", "quadrupole_coupling_size_MHz": 0.77, "highest_NQR_line_MHz": 0.23}}}, "ground_state": {"method": "r²SCAN+U", "program": "dft", "energy_above_hull_meV_per_atom": 11, "magnetic_order": "antiferromagnetic"}, "notes_on_the_results": {"notes": ["The remaining notes are on the crystal's structure and ground state.", "The crystal's relaxation began in space group Imma with 10 atoms in the primitive cell, and didn't keep that symmetry, though it ended within 0.03 Å of some that it had lacked.", "The crystal lies 11 meV per atom above another structure of this formula, a measured one (COD 1532652) in space group Pnma.", "Against the structure on which the magnetic orders were first compared, the lowest one's relaxation strains the crystal by up to 3.9% and shifts atoms by up to 0.34 Å.", "The electrons with a U may settle in several states, and this is the lowest that a search found in this cell."]}, "run_times": {"this_property": ["r²SCAN+U single point with electric field gradients (20 atoms, 160 k-points, spin-polarised): 47 s on 16 vCPUs (AMD EPYC)."]}}